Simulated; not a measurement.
{"formula": "MoFeNiPt", "space_group": "I-4m2", "property": "electric field gradients and quadrupole couplings", "method": {"name": "r²SCAN", "program": "our DFT code", "known_error": "These runs use our DFT code's usual PAW data, as the ground state did."}, "notes": ["The gradients are for atoms at rest. Vzz is the tensor's principal value of largest size. A coupling is the size of eQVzz/h, for the isotope's tabulated quadrupole moment Q (Stone, IAEA, INDC(NDS)-0833, 2021).", "Spin–orbit coupling is left out, which can move the gradients at and beside Pt. In our tests it moved some heavy elements' by next to nothing, and Bi's in Bi₂Se₃ by over half.", "We haven't compared a gradient at Pt with measurement, so the known error doesn't cover it.", "The gradients are those of the magnetic state, whose order, uneven filling of the orbitals or slight distortion can give a site a gradient or an asymmetry that the structure's symmetry forbids. Where it makes a site's atoms differ, the largest is given. An NQR line leaves out the hyperfine field of that order, which would split it.", "The remaining notes are on the crystal's structure and ground state.", "r²SCAN puts the magnetic metals Cr, Fe and Co too low in energy beside many of their compounds, so one that has been made can seem unstable, most of all where that element is among its competing phases.", "r²SCAN can give a metal moments that are too large, or that the real one lacks, and can choose the wrong order."], "caution": "Some of these results are doubtful; see the notes after them.", "values": {"sites": {"Mo": {"Vzz_1e21_V_per_m2": 2.9, "asymmetry": 0.0, "isotope": "95Mo", "quadrupole_coupling_size_MHz": 1.54, "highest_NQR_line_MHz": 0.463}, "Fe": {"Vzz_1e21_V_per_m2": 3.68, "asymmetry": 0.0}, "Ni": {"Vzz_1e21_V_per_m2": -1.6, "asymmetry": 0.0, "isotope": "61Ni", "quadrupole_coupling_size_MHz": 6.26, "highest_NQR_line_MHz": 3.13}, "Pt": {"Vzz_1e21_V_per_m2": -10.5, "asymmetry": 0.0, "Vzz_axis": "along c"}}}, "structure": {"cell": {"a": 3.675, "c": 7.841}, "sites": [["Mo", "2a", 0, 0, 0], ["Fe", "2b", 0, 0, 0.5], ["Ni", "2c", 0, 0.5, 0.25], ["Pt", "2d", 0, 0.5, 0.75]], "relaxed_in": "r²SCAN", "starting_structure": "a calculated one from the Alexandria database"}, "ground_state": {"method": "r²SCAN", "program": "our DFT code", "energy_above_hull_meV_per_atom": 110, "magnetic_order": "ferromagnetic"}, "notes_on_the_results": {"notes": ["By Löwdin's projections in our DFT code, Pt's d orbitals hold 8.87 electrons, and dxy + dx²−y² − (dxz + dyz)/2 − dz² is +0.05, with z along the axis of Vzz. These counts move charge from anions to cations, so they compare only between sites with like neighbours, and to about 0.03 electron. A positive imbalance makes Vzz more positive, but uneven p orbitals, which aren't counted, often outweigh it.", "The gradient at Pt is what is left of large parts that cancel.", "The gradient at Ni is less sure than the known error says. In our repeats of gradients over 0.3 × 10²¹ V/m² that passed our other checks, our DFT code's and VASP's sizes differed by over a quarter at 17 of 48 sites of Ni, against 4% of the sites of most other elements.", "At Mo, Fe and Ni, a coarser mesh of k-points may change the gradient by up to a quarter, or by 0.04 × 10²¹ V/m² where it is small."]}, "run_times": {"this_property": ["Our DFT code, r²SCAN single point with electric field gradients (4 atoms, 18,000 k-points, spin-polarised): 2.3 min on 16 vCPUs (Intel Xeon).", "Our DFT code, r²SCAN single point with electric field gradients on a coarser k-mesh as a check (4 atoms, 7,776 k-points, spin-polarised): 2.2 min on 4 vCPUs (Intel Xeon).", "Our DFT code, r²SCAN single point (4 atoms, 4,800 k-points, spin-polarised): 3.0 min on 4 vCPUs (AMD EPYC).", "Together these used 57 vCPU-minutes."]}}